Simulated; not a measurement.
{"formula": "LaPtGe2", "space_group": "Cmcm", "property": "electron–phonon coupling and superconductivity", "method": {"name": "Harmonic phonons and their coupling to the electrons by linear response in PBEsol, with spin–orbit coupling, and then the isotropic Eliashberg equations, with an assumed μ* of 0.13, the conventional value (arXiv:cond-mat/9604124), which we take at the phonons' root mean square energy", "program": "dft", "known_error": "In our tests on 11 heavy superconductors it gave 0.4 to 3.4 times the measured transition temperatures, and typically 0.8 times."}, "notes": ["The mesh of phonons stands for a supercell 13 Å wide. The electrons' smearing of 0.4 eV, with which the phonons were calculated, can hide a weak charge-density wave. For the sums over the Fermi surface, the phonons and their coupling were interpolated onto a much denser mesh.", "Our own script gets the gap at 0 K, which is Δ and not 2Δ, from the isotropic transition by Mitrović's fit, the coherence length from that gap, and the penetration depth from λ and the plasma energy, as means over directions for a crystal without defects.", "It's in PBEsol since we don't run r²SCAN's linear response with spin–orbit coupling."], "caution": "Some of these results are doubtful; see the notes after them.", "structure": {"cell": {"a": 4.43, "b": 17.271, "c": 4.431}, "sites": [["La", "4c", 0, 0.1086, 0.25], ["Pt", "4c", 0, 0.3203, 0.25], ["Ge", "4c", 0, 0.4635, 0.25], ["Ge", "4c", 0, 0.7499, 0.25]], "relaxed_in": "r²SCAN", "starting_structure": "a calculated one from the Open Quantum Materials Database"}, "values": {"electron_phonon_coupling_lambda": 0.51, "lambda_by_the_element_that_moves": {"La": 0.12, "Pt": 0.13, "Ge": 0.26}, "three_lowest_branches_share_of_lambda_percent": 39, "most_strongly_coupled_share_of_the_zone_that_gives_half_of_lambda_percent": 39, "superconducting_temperature_K": 0.85, "superconducting_temperature_at_other_mu_star_K": {"0.10": 1.4, "0.16": 0.45}, "superconducting_temperature_anisotropic_K": 0.96, "superconducting_temperature_by_mcmillans_formula_K": 0.96, "superconducting_temperature_by_allen_and_dynes_formula_K": 0.98, "superconducting_gap_meV": 0.13, "london_penetration_depth_nm": 61, "coherence_length_nm": 630, "sommerfeld_coefficient_with_phonon_enhancement_mJ_per_K2_per_mol_of_formula_units": 5.1, "states_of_both_spins_at_fermi_level_per_eV_per_atom": 0.36, "plasma_energy_eV": 4.0, "root_mean_square_fermi_speed_1e6_m_per_s": 0.59, "coupling_weighted_logarithmic_mean_phonon_energy_meV": 10, "coupling_weighted_root_mean_square_phonon_energy_meV": 13, "lambda_times_mean_square_phonon_energy_meV2": 87, "phonon_energy_below_which_half_of_lambda_lies_meV": 9.4, "highest_phonon_energy_meV": 30}, "ground_state": {"method": "r²SCAN", "program": "dft", "energy_above_hull_meV_per_atom": 0, "magnetic_order": "none"}, "notes_on_the_results": {"notes": ["The values aren't for the structure given, but for the one to which it relaxes again in PBEsol without spin–orbit coupling, where its volume is 2.4% smaller.", "The anisotropic transition temperature is from equations that let the gap vary over the Fermi surface, and follow the density of states away from the Fermi level. At a quarter of that temperature, the middle 90% of the states at the Fermi level have gaps of 0.093 to 0.180 meV, a spread of 64% of their mean. With a transition under 1 K, that spread is unsure, and isn't among the values.", "With an eighth of the points on the mesh for the Fermi surface, λ comes out within 1%, and the transition within 0.1 K. The full mesh's density of states is within 3% of the converged one. The phonons' own mesh wasn't refined. The phonons were calculated directly at none of the wavevectors that would double the primitive cell, so an instability there could be missed.", "The remaining notes are on the crystal's structure and ground state.", "Learned potentials relaxed some other structures of this formula and put them higher, and DFT didn't calculate them, so one may still be lower."]}, "run_times": {"this_property": ["PBEsol single point, 2 runs (8 atoms): 6 s (75 k-points) and 15 s (540 k-points) on 4 vCPUs (AMD EPYC).", "PBEsol relaxation (8 atoms, 280 k-points, 5 steps): 17 s on 4 vCPUs (AMD EPYC).", "PBEsol+SOC DFPT electron–phonon coupling with its ground state, Boltzmann resistivity and Eliashberg equations (8 atoms, 405 k-points, 15-point q-mesh, 3,240-point fine k- and q-mesh): 50 min on 60 vCPUs (AMD EPYC).", "Together these used 50 vCPU-hours."]}}